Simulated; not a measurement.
{"formula": "SnHPO4", "space_group": "P2_1/c", "property": "point defect", "of": {"defect": "H vacancy"}, "method": {"name": "r²SCAN+rVV10 supercell at one k-point, searched from several starting structures in PBEsol, corrected for its size, and set against HSE06's band edges", "program": "VASP 6.6.1, with our DFT code for the band edges and the permittivity, and pydefect 0.10.1 for the correction", "known_error": "This sort of defect wasn't checked systematically, but donors' levels deeper than 0.1 eV were 0.4 eV from measured ones on average, and anion vacancies' 0.6 eV, and localised holes were up to 0.8 eV too deep; formation energies were 0.5 eV off for Schottky and Frenkel pairs, nearly all in halides, and a like calculation of neutral oxygen vacancies was 0.8 eV off."}, "notes": ["Charges from +1 to −3 were calculated, in a supercell of 112 atoms whose images lie 10.1 Å apart. There, at one mean-value k-point, away from Γ, VASP relaxed seven defect structures with PBEsol, and then, with r²SCAN+rVV10, the best at each charge that the defect held. A relaxation stops, often at its first step in the second functional, once it is predicted to gain under 4 meV more in the first or 8 meV in the second, and that gain is counted. One that runs out of steps may have up to 50 meV left. The size correction (after Kumagai and Oba) uses a static permittivity of 10 to 44 by axis.", "The remaining notes are on the crystal's structure and ground state.", "The gap in r²SCAN+rVV10 is typically 20 to 30% too narrow, by our tests."], "caution": "Some of these results are doubtful; see the notes after them.", "values": {"host_band_gap_eV": 4.45, "stable_charges": [0, -1], "further_charges_may_be_stable": true, "transition_levels": [{"charges": "0/-1", "above_valence_band_eV": 1.16, "below_conduction_band_eV": 3.29, "kind": "hole localised at the defect"}], "formation_energy_with_fermi_level_at_valence_band_top_eV": {"0": 1.38, "-1": 2.54}, "formation_energy_with_fermi_level_in_mid_gap_eV": 0.32, "growth_for_these_energies": {"chemical_potentials_from_elements_at_0_K_eV": {"H": -0.23}, "in_equilibrium_with": ["solid SnPO₄ (structure by analogy)"]}, "unpaired_electrons": {"0": 1, "-1": 0}, "capture_of_a_carrier": {"charge_before": 0, "captures": "electron", "zero_phonon_line_eV": 3.29, "relaxation_energy_eV": 1.57, "mean_phonon_energy_meV": 75, "huang_rhys_factor": null, "classical_barrier_to_nonradiative_capture_eV": 0.47, "emission_peak_if_radiative_eV": 1.72, "emission_width_at_300_K_eV": 0.85}}, "structure": {"cell": {"a": 4.595, "b": 13.431, "c": 5.753, "beta": 98.37}, "sites": [["Sn", "4e", 0.0609, 0.1552, 0.119], ["H", "4e", 0.4118, 0.0131, 0.7093], ["P", "4e", 0.4184, 0.6506, 0.9251], ["O", "4e", 0.186, 0.7183, 0.7864], ["O", "4e", 0.3127, 0.2135, 0.4658], ["O", "4e", 0.3039, 0.59, 0.1151], ["O", "4e", 0.4878, 0.0805, 0.7699]], "relaxed_in": "r²SCAN+rVV10", "starting_structure": "a measured one from the Crystallography Open Database"}, "ground_state": {"method": "r²SCAN+rVV10", "program": "our DFT code", "energy_above_hull_meV_per_atom": 0, "magnetic_order": "none"}, "notes_on_the_results": {"notes": ["Aligned by the mean electrostatic potential, HSE06's valence-band top lies 0.41 eV below r²SCAN+rVV10's, and its conduction-band bottom 0.34 eV above r²SCAN+rVV10's, whose gap is 3.70 eV with the supercell's settings. These values leave out spin–orbit coupling, which narrows the ground state's gap by 0.03 eV. Unless it is said below, a deep level stays put while those edges move, so its depth changes by that edge's shift.", "At the level (0/−1) the hole is localised on a single Sn (one with 5 O neighbours). Its energy is taken from the orbital that it empties, in the distorted cell with that orbital filled, since r²SCAN would spread it out, and moves with the valence-band top from r²SCAN to HSE06. It isn't known whether the defect can turn positive, since no starting structure put a second hole into the first one's distortion.", "At a charge of −1, its nearest O (at first 1.01 Å away) moves about 0.35 Å outwards, and one O and one Sn have formed a bond of 2.45 Å. At a charge of 0 the defect has the localised hole. 55% of its orbital is on one Sn, with 19% in all on two O nearby. The Sn's 5 bonds to O, of 2.27 to 2.48 Å, shorten by between 0.15 and 0.27 Å. The Sn moves 0.27 Å relative to those neighbours.", "By these energies the crystal can't form from H₂ and O₂ at 1000 K and 1 bar (−0.71 eV for H and −1.10 eV for O), so the growth that needs the least of those gases is taken, whether or not it is the best.", "At a charge of 0 the defect can capture an electron from the conduction-band bottom, which frees 3.29 eV. The atoms then move, by 5.3 amu^½ Å in mass-weighted distance, and give 1.57 eV to phonons, so the emission peaks at 1.72 eV. Of that relaxation, 0.40 eV is the correction for the cell's size, mostly for the ions' polarisation beyond it. The motion and its forces are only those within the cell. By the forces that set off that motion, the phonons' mean energy is 75 meV, and so the Huang–Rhys factor is 21. That makes the band 0.81 eV wide at half its height in the cold, and 0.85 eV at 300 K. The two states' parabolas cross 0.47 eV up, which is the classical barrier to capture without light. Any error in HSE06's gap passes into these energies. Stiff modes rule the phonons' mean energy, and far softer ones the atoms' motion, so that Huang–Rhys factor can't be trusted. The electron is taken from its band's edge, though by this method it first traps itself in this crystal, by 0.52 eV, which would lower the zero-phonon line by as much. In our tests in GaN, this method's emission peaks were 0.15 to 0.9 eV too low.", "At a charge of +1, r²SCAN+rVV10's own state would be stable. It is left out, since this method can't put a further hole's energy on the same footing as the trapped first one's, so the defect may well turn positive.", "These further numbers aren't settled. A state at a charge of +1 isn't counted, since this method can't put a further, loosely held hole on the same footing as the trapped first one. If it is counted, then by r²SCAN+rVV10's own states, at +1 and −1, without the trapped one, (+1/−1) lies 0.72 eV above the valence-band top.", "A second hole may bond the O that has lost its H to a neighbouring anion, and the search began from few such forms, if any. In our runs in r²SCAN, over fifteen H vacancies on O or N relaxed to such a bond, and most of those were positive up to 1 or 2 eV above the valence-band top. So here a stable positive charge may be missing, or its level too low. By this method a hole also traps itself in the perfect crystal, by 0.87 eV, so no more than the rest of its depth binds it to the defect.", "With the Fermi level less than 1.91 eV below the conduction-band bottom its energy is below zero, so it would form until it had pushed the Fermi level back.", "HSE06 often makes so wide a gap too narrow, by a few tenths of an eV or, in the widest, by over 2 eV, so levels may lie further from one edge or both than is given, and one just inside the true gap may be missed. The edges' error also passes into the formation energies of charged states, and of those with a shallow or localised carrier."]}, "run_times": {"this_property": ["Our DFT code, r²SCAN single point (28 atoms, 30 k-points): 19 s on 4 vCPUs (AMD EPYC).", "Our DFT code, r²SCAN single point (28 atoms, 112 k-points): 16 s on 16 vCPUs (AMD EPYC).", "Our DFT code, r²SCAN single point with band energies, 2 runs (28 atoms, 30 k-points): 16 s (bands at 72 k-points) and 17 s (bands at 17 k-points) on 16 vCPUs.", "Our DFT code, HSE06 single point (28 atoms, 16 k-points): 72 s on 16 vCPUs (AMD EPYC).", "Our DFT code, r²SCAN single point with band energies (28 atoms, 72 k-points, bands at 4 k-points): 16 s on 16 vCPUs (AMD EPYC).", "Our DFT code, r²SCAN DFPT Γ-point phonons, permittivity and Born charges with their ground state (28 atoms, 30 k-points, further k-points of its own for the field's response): 73 s on 16 vCPUs (AMD EPYC).", "pydefect, finite-size charge corrections, 19 runs: 2 to 7 s each on 4 vCPUs, summing to 71 s.", "Its runs, timed or not, include those on the perfect crystal, and any on an element, but not those behind its hull of competing phases."]}}